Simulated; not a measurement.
{"formula": "Ag2FeSnSe4", "space_group": "Pmn2_1", "property": "band gap", "method": {"name": "HSE06, without phonons or spin–orbit coupling", "program": "dft", "known_error": "In our tests on 44 magnetic insulators of 3d metals, HSE06 missed the measured gap, mostly an edge of absorption, by 0.7 eV on average, and was usually too wide."}, "notes": ["Whether the gap is direct is judged in the zone of the magnetic cell, which is twice as large as the crystal's primitive cell and folds its bands.", "HSE06 can open a false gap in a magnetic chalcogenide, pnictide or intermetallic compound of V, Cr, Fe, Co or Ni that is really a metal, or make a real gap far too wide: in one of our tests three times the measured one.", "HSE06 with spin–orbit coupling isn't set up here for magnets.", "Spin–orbit coupling, which is left out, may change this gap.", "The remaining notes are on the crystal's structure and ground state.", "r²SCAN+rVV10 can choose the wrong magnetic order, or give one to a crystal that really has none."], "caution": "The crystal's structure or ground state is in some doubt; see the notes after the results.", "structure": {"cell": {"a": 8.157, "b": 7.322, "c": 6.925}, "sites": [["Ag", "4b", 0.2475, 0.1789, 0], ["Fe", "2a", 0, 0.3353, 0.4763], ["Sn", "2a", 0, 0.6601, 0.9833], ["Se", "2a", 0, 0.3426, 0.8276], ["Se", "2a", 0, 0.6421, 0.3548], ["Se", "4b", 0.2411, 0.1638, 0.3758]], "relaxed_in": "r²SCAN+rVV10", "starting_structure": "a calculated one from the Materials Cloud three-dimensional crystals database, as copied in the data set Massive Atomic Diversity"}, "values": {"band_gap_eV": 0.95, "gap_type": "direct", "least_direct_gap_eV": 0.95, "band_gap_with_spin_orbit_eV": null}, "ground_state": {"method": "r²SCAN+rVV10", "program": "dft", "energy_above_hull_meV_per_atom": 46, "band_gap_eV": 0.25, "band_gap_with_spin_orbit_eV": 0.25, "magnetic_order": "antiferromagnetic"}, "notes_on_the_results": {"notes": ["The remaining notes are on the crystal's structure and ground state.", "Calculated moments can open a gap as narrow as this crystal's in one that is really a metal, as r²SCAN's do in TaSe₂, though a real gap may also be wider."]}, "run_times": {"this_property": ["HSE06 single point with band energies, 2 runs (32 atoms, 8 k-points, spin-polarised): 2.4 min (bands at 2 k-points) and 6.4 min (bands at 4 k-points) on 32 vCPUs (AMD EPYC).", "PBEsol+U single point, 2 runs (32 atoms, 4 k-points, spin-polarised): 19 to 40 s each on 4 vCPUs.", "PBEsol+U search for the lowest filling of the orbitals (32 atoms, 4 k-points, spin-polarised, light settings): 64 s on 16 vCPUs (AMD EPYC).", "HSE06 single point with band energies (32 atoms, 8 k-points, bands at 2 k-points, spin-polarised): 12 min on 32 vCPUs (AMD EPYC).", "Together these used 11 vCPU-hours."]}}